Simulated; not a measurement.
{"formula": "MgAg14Au", "space_group": "Amm2", "property": "electric field gradients and quadrupole couplings", "method": {"name": "r²SCAN", "program": "dft", "known_error": "These runs use's own PAW data, which differ from the ground state's."}, "notes": ["The gradients are for atoms at rest. Vzz is the tensor's principal value of largest size. A coupling is the size of eQVzz/h, for the isotope's tabulated quadrupole moment Q (Stone, IAEA, INDC(NDS)-0833, 2021). A site's number counts its element's sites in the structure's order.", "Spin–orbit coupling is left out, which can move the gradients at and beside Au. In our tests it moved some heavy elements' by next to nothing, and Bi's in Bi₂Se₃ by over half."], "caution": "Some of these results are doubtful; see the notes after them.", "values": {"sites": {"Mg": {"Vzz_1e21_V_per_m2": null}, "Ag1": {"Vzz_1e21_V_per_m2": null}, "Ag2": {"Vzz_1e21_V_per_m2": null}, "Ag3": {"Vzz_1e21_V_per_m2": -1.4, "asymmetry": 0.06}, "Ag4": {"Vzz_1e21_V_per_m2": 1.56, "asymmetry": 0.24}, "Ag5": {"Vzz_1e21_V_per_m2": 3.92, "asymmetry": 0.62}, "Ag6": {"Vzz_1e21_V_per_m2": null}, "Ag7": {"Vzz_1e21_V_per_m2": 2.02, "asymmetry": 0.99}, "Au": {"Vzz_1e21_V_per_m2": 7.35, "asymmetry": 0.05, "Vzz_axis": "along b (towards a neighbouring Mg)", "isotope": "197Au", "quadrupole_coupling_size_MHz": 97.3, "highest_NQR_line_MHz": 48.7}}}, "structure": {"cell": {"a": 9.53, "b": 5.773, "c": 10.08}, "sites": [["Mg", "2a", 0, 0, 0], ["Ag", "2b", 0.5, 0, 0.1675], ["Ag", "2b", 0.5, 0, 0.6673], ["Ag", "4c", 0.2496, 0, 0.3333], ["Ag", "4c", 0.2515, 0, 0.8338], ["Ag", "4d", 0, 0.249, 0.7505], ["Ag", "4e", 0.5, 0.2497, 0.4177], ["Ag", "8f", 0.2501, 0.2492, 0.0836], ["Au", "2a", 0, 0, 0.5009]], "relaxed_in": "r²SCAN", "starting_structure": "a calculated one from the Alexandria database"}, "ground_state": {"method": "r²SCAN", "program": "dft", "energy_above_hull_meV_per_atom": 26, "magnetic_order": "none"}, "notes_on_the_results": {"notes": ["In 10²¹ V/m², Vzz comes out as −0.28 (asymmetry 0.41) at Mg, −0.6 (asymmetry 0.62) at Ag1, +0.81 (asymmetry 0.15) at Ag2 and −0.19 (asymmetry 0.20) at Ag6. That isn't given as a value, since it changes much with the k-points.", "At Au, a coarser mesh of k-points changes the gradient by 24%.", "By Löwdin's projections in the DFT code, Au's d orbitals hold 9.81 electrons, and dxy + dx²−y² − (dxz + dyz)/2 − dz² is 0.00, with z along the axis of Vzz. These counts move charge from anions to cations, so they compare only between sites with like neighbours, and to about 0.03 electron. A positive imbalance makes Vzz more positive, but uneven p orbitals, which aren't counted, often outweigh it.", "The gradient at Au is less sure than the known error says. Those of linear gold(I) were 11 to 38% too small, and those of square-planar gold(III) up to 1.9 mm/s off, most of all where the measured one is near zero.", "At Ag3, Ag4, Ag5 and Ag7, a coarser mesh of k-points may change the gradient by up to a quarter, or by 0.04 × 10²¹ V/m² where it is small.", "Where the asymmetry is near 1, Vzz's sign and axis say little."]}, "run_times": {"this_property": ["r²SCAN single point with electric field gradients (16 atoms, 847 k-points): 1.7 min on 16 vCPUs (Intel Xeon).", "r²SCAN single point with electric field gradients on a coarser k-mesh as a check (16 atoms, 400 k-points): 3.1 min on 4 vCPUs (Intel Xeon).", "r²SCAN single point (16 atoms, 768 k-points): 1.9 min on 16 vCPUs (Intel Xeon).", "Together these used 70 vCPU-minutes."]}}